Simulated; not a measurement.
{"formula": "Ag3In", "space_group": "Pmm2", "property": "electric field gradients and quadrupole couplings", "method": {"name": "r²SCAN", "program": "dft", "known_error": "In our tests on 74 crystals, 83 quadrupole couplings of various elements lay typically 10% from the measured ones, and within 25% four times in five, though small ones can be far off."}, "notes": ["The gradients are for atoms at rest. Vzz is the tensor's principal value of largest size. A coupling is the size of eQVzz/h, for the isotope's tabulated quadrupole moment Q (Stone, IAEA, INDC(NDS)-0833, 2021). A site's number counts its element's sites in the structure's order.", "Spin–orbit coupling is left out, which can move the gradients at and beside In. In our tests it moved some heavy elements' by next to nothing, and Bi's in Bi₂Se₃ by over half."], "caution": "Some of these results are doubtful; see the notes after them.", "values": {"sites": {"Ag1": {"Vzz_1e21_V_per_m2": -0.69, "asymmetry": 0.47}, "Ag2": {"Vzz_1e21_V_per_m2": -2.07, "asymmetry": 0.51}, "Ag3": {"Vzz_1e21_V_per_m2": -1.16, "asymmetry": 0.99}, "In": {"Vzz_1e21_V_per_m2": 3.25, "asymmetry": 0.04, "Vzz_axis": "along a (towards a neighbouring In)", "isotope": "115In", "quadrupole_coupling_size_MHz": 60.7, "highest_NQR_line_MHz": 10.1}}}, "structure": {"cell": {"a": 3.125, "b": 4.763, "c": 4.959}, "sites": [["Ag", "1a", 0, 0, 0], ["Ag", "1b", 0, 0.5, 0.3584], ["Ag", "1c", 0.5, 0, 0.4952], ["In", "1d", 0.5, 0.5, 0.8595]], "relaxed_in": "r²SCAN", "starting_structure": "a calculated one from the Alexandria database"}, "ground_state": {"method": "r²SCAN", "program": "dft", "energy_above_hull_meV_per_atom": 23, "magnetic_order": "none"}, "notes_on_the_results": {"notes": ["By Löwdin's projections, In's p orbital along the axis of Vzz holds 0.77 electrons, and the two across it 0.95 each on average. These counts move charge from anions to cations, so they compare only between sites with like neighbours, and to about 0.03 electron. In our tests an imbalance of under 0.2 electron followed the gradient poorly.", "At Ag1, Ag2 and Ag3, a coarser mesh of k-points may change the gradient by up to a quarter, or by 0.04 × 10²¹ V/m² where it is small.", "Where the asymmetry is near 1, Vzz's sign and axis say little.", "The remaining notes are on the crystal's structure and ground state.", "The crystal lies 23 meV per atom above another structure of this formula, one built by analogy with a form of Au₃In, in space group Pmmn.", "Another structure of this formula, a measured one (COD 1510013) in space group Pm-3m, lies 10 meV per atom below the crystal."]}, "run_times": {"this_property": ["r²SCAN single point with electric field gradients, 2 runs (4 atoms): 22 s (5,184 k-points) and 66 s (13,312 k-points) on 16 vCPUs (Intel Xeon).", "r²SCAN single point (4 atoms, 2,904 k-points): 94 s on 4 vCPUs (Intel Xeon).", "Together these used 30 vCPU-minutes."]}}